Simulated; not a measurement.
{"formula": "Sr3Ga3Ge2SbO14", "space_group": "P321", "property": "electronic permittivity and Born charges", "method": {"name": "HSE06 perturbation theory, with the ions held, on the structure from r²SCAN", "program": "dft", "known_error": "In our tests of HSE06 on 19 crystals without moments, the electronic permittivity was typically 2% from the measured one, and at worst 35% too low."}, "notes": ["Those differ slightly, which adds to the error of any difference between the runs, and can by itself fail a check.", "The indices and the reflectance, at normal incidence, hold well below the gap and above the vibrations, and the polarisability is by Clausius and Mossotti's relation. A single permittivity is a mean over directions, and the single index and the reflectance follow from the mean electronic permittivity. The principal indices are listed lowest first, and the birefringence is their spread.", "Tensors have x along a and y in the plane of a and b, and a Born tensor is that of the atom at its site's listed position, with a row for each direction of the field. An element's sites are numbered in the structure's order.", "The structure's stability wasn't tested in HSE06.", "The values leave out spin–orbit coupling.", "The remaining notes are on the crystal's structure and ground state.", "The gap in r²SCAN is typically 20 to 30% too narrow, by our tests."], "caution": "Some of these results are doubtful; see the notes after them.", "values": {"electronic_permittivity": 3.13, "refractive_index": 1.77, "principal_refractive_indices": [1.759, 1.759, 1.786], "birefringence": 0.027, "reflectance_below_the_gap": 0.077, "electronic_polarisability_Å3_per_formula_unit": 30.9, "electronic_permittivity_tensor": [[3.09, 0, 0], [0, 3.09, 0], [0, 0, 3.19]], "born_charges_e": [{"site": "Sr", "mean": 2.53, "tensor": [[2.66, 0, 0], [0, 2.5, -0.07], [0, 0.01, 2.42]]}, {"site": "Ga", "mean": 2.93, "tensor": [[3.16, 0, 0], [0, 2.7, 0.4], [0, -0.24, 2.92]]}, {"site": "Ge", "mean": 3.09, "tensor": [[3.17, 0, 0], [0, 3.17, 0], [0, 0, 2.94]]}, {"site": "Sb", "mean": 4.46, "tensor": [[4.07, 0, 0], [0, 4.07, 0], [0, 0, 5.23]]}, {"site": "O1", "mean": -1.79, "tensor": [[-1.64, 0.02, 0], [-0.02, -1.64, 0], [0, 0, -2.08]]}, {"site": "O2", "mean": -1.96, "tensor": [[-1.7, -0.04, 0.37], [-0.01, -1.99, 0.41], [0.35, 0.33, -2.19]]}, {"site": "O3", "mean": -1.94, "tensor": [[-2.64, 0.26, -0.01], [0.25, -1.55, -0.09], [-0.05, -0.12, -1.63]]}]}, "structure": {"cell": {"a": 8.38, "c": 5.13}, "sites": [["Sr", "3e", 0.4284, 0, 0], ["Ga", "3f", 0.7548, 0, 0.5], ["Ge", "2d", "1/3", "2/3", 0.4715], ["Sb", "1a", 0, 0, 0], ["O", "2d", "1/3", "2/3", 0.8059], ["O", "6g", 0.0897, 0.2187, 0.769], ["O", "6g", 0.16, 0.6974, 0.3239]], "relaxed_in": "r²SCAN", "starting_structure": "a calculated one from the Materials Cloud three-dimensional crystals database, as copied in the data set Massive Atomic Diversity"}, "ground_state": {"method": "r²SCAN", "program": "dft", "energy_above_hull_meV_per_atom": 0, "magnetic_order": "none"}, "notes_on_the_results": {"notes": ["The field's k-mesh was a little too coarse. So HSE06's response is corrected by two thirds of the change that r²SCAN shows from that mesh to a converged one, since HSE06's electronic permittivity changed by about that share in our tests. Uncorrected, the mean electronic permittivity is 3.11."]}, "run_times": {"this_property": ["HSE06 single point (23 atoms, 9 k-points): 13 s on 16 vCPUs (AMD EPYC).", "HSE06 DFPT permittivity and Born charges with their ground state (23 atoms, 9 k-points): 5.8 min on 16 vCPUs (AMD EPYC).", "r²SCAN DFPT permittivity and Born charges with their ground state (23 atoms, 9 k-points): 89 s on 4 vCPUs (AMD EPYC).", "r²SCAN DFPT permittivity and Born charges with their ground state (23 atoms, 36 k-points, 36-point k-mesh for the density and further k-points of its own for the field's response): 19 s on 16 vCPUs (AMD EPYC).", "Together these used 1.8 vCPU-hours."]}}